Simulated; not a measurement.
{"formula": "Ba3Sr4Ca", "space_group": "Immm", "property": "orbital make-up of the electronic states", "method": {"name": "r²SCAN, with Löwdin's projections of the states", "program": "our DFT code", "known_error": "In our tests on 61 crystals, our DFT code and VASP agreed within 0.05 eV on a centre and 1 point on a share nine times in ten, but another choice of orbitals often changes a share by 10 to 60% of itself, and typically moves a centre by 0.1 eV, or by 0.3 for an early metal's d and 0.7 for a metal's p."}, "notes": ["Our DFT code projects the states on free atoms' orbitals, made orthogonal by Löwdin's method, and our own script averages over energy, so counts and shares are approximate."], "caution": "Some of these results are doubtful; see the notes after them.", "values": {"filled_shells": null, "shares_at_the_fermi_level_percent": null}, "structure": {"cell": {"a": 4.121, "b": 8.077, "c": 28.607}, "sites": [["Ba", "2a", 0, 0, 0], ["Ba", "4j", 0.5, 0, 0.2577], ["Sr", "8l", 0, 0.2488, 0.3773], ["Ca", "2c", 0.5, 0.5, 0]], "relaxed_in": "r²SCAN", "starting_structure": "a calculated one from the Alexandria database"}, "ground_state": {"method": "r²SCAN", "program": "our DFT code", "energy_above_hull_meV_per_atom": 80, "magnetic_order": "antiferromagnetic"}, "notes_on_the_results": {"notes": ["A run for this analysis departs from the ground state's: a moment differs by 0.43 μB. So one of the two isn't converged, or they are in different states. For that reason its figures, which follow, don't count as the crystal's values. Filled states per atom, of the shells that this analysis covers, with their centre, and in brackets their mean energies around the 10% and the 90% mark: Ba 5p, 6.0 electrons at −14.60 eV (−14.83 to −14.47). Energies are from the Fermi level, and states are counted down to −17 eV. A shell may have gaps between its marks, and a little weight in a distant band can pull either one far out.", "A run for this analysis departs from the ground state's: a moment differs by 0.43 μB. So one of the two isn't converged, or they are in different states. For that reason its figures, which follow, don't count as the crystal's values. States at the Fermi level, per eV and per atom of each element: Ba 5d 0.575, Sr 4d 0.345 and Ca 3d 0.188. So the states there are 42% Ba 5d, 33% Sr 4d, 5% Ca 3d and 21% in other orbitals. The d shells of Ba, Sr and Ca are wide enough to take in part of their neighbours' states, so their shares can be too high. All the states, of both spins, per eV and atom: 0.518 at the Fermi level. Below it they average 0.903 over 0.3 eV and 0.948 over 1.5 eV, and above it 0.706 and 1.737. Within 1.5 eV of the Fermi level, and averaged over about 0.1 eV, that density is highest (2.49) at +1.05 eV. It is lowest (0.47) at +0.05 eV.", "The remaining notes are on the crystal's structure and ground state.", "Another structure of this formula, one from Alexandria in space group C2/m, lies 64 meV per atom below the crystal.", "DFT often gives a metal weak moments that the real one lacks, so this one's may not be real."]}, "run_times": {"this_property": ["Our DFT code, r²SCAN single point with density of states, 4 runs (16 atoms, 135 k-points, 384-point k-mesh for the density of states, spin-polarised): 7.1 to 8.4 min each on 16 vCPUs (Intel Xeon), summing to 31 min.", "Our DFT code, r²SCAN single point with density of states, 2 runs (16 atoms, 273 k-points, 384-point k-mesh for the density of states, spin-polarised): 14 to 18 min each on 32 vCPUs (Intel Xeon).", "Together these used 25 vCPU-hours.", "Of these, the runs added for the analysis of the shells (methods run: r²SCAN) used 13 vCPU-hours.", "Of these, the runs added for the analysis of the Fermi level (methods run: r²SCAN) used 12 vCPU-hours.", "A calculation may also rest on runs that weren't added for it."]}}